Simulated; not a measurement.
{"material": "Tm on GaP(001)", "family": "semiconductors under one contact", "design": {"semiconductor": "GaP", "face": "(001)", "contact": "Tm"}, "name": "Tm on GaP(001)", "semiconductor": "GaP", "semiconductor_face": "(001)", "contact": "Tm", "contact_structure": "hcp", "contact_space_group": "P6_3/mmc", "spin": "none, so any magnetic order is left out", "terminating_element": null, "segregated_element": null, "method": "Periodic cells of alternating semiconductor and contact, each with two interfaces and its own orientation of the contact, which takes the strain. The learned potential PET-MAD chose each cell's endings and arrangement. Our DFT code then relaxed all but the semiconductor's middle in r²SCAN (PAW, 480 eV). A barrier joins r²SCAN's Fermi level to the bulk's HSE06 band edges through the electrostatic potential in that middle, with spin–orbit coupling in the valence edge. It and the interface energy are means of the cell's two interfaces. The interface energy is against the bulk semiconductor and the strained contact, whose strain energy is the learned potential's, at the chemical potentials given, which are in the middle of any range that is left free, and against the pure element for any added atoms. That with no reservoir has each cell at the potentials that favour it least, of those that the two crystals allow. A relaxation has settled once its forces are under 0.12 eV/Å and the next step promises under 0.03 eV, or once they are under 0.35 eV/Å and two steps have gained under 0.03 eV.", "check_against_measurements": {"summary": "The calculated electron barriers were compared with 84 published values, for cleanly laid metals and a few silicides on 16 semiconductors, and their difference between two semiconductors under one contact was 0.42 eV off (root mean square), or 0.38 eV without two partly finished cases. Diamond, SiC, GaN and ZnO were then set aside, as their barriers had been 0.6 to 1.2 eV off in separate checks of changing the contact, and on the other eleven it was 0.30 eV off, against 0.58 eV for predicting none, with barriers that were 0.16 eV too low on average, and nearly 0.4 eV on ZnS, ZnTe and CdTe. The difference between two contacts on one III–V crystal was worse than predicting none, and so was that between two nitrides or other such compounds on Si or Ge. On Ge, counting a later comparison, six of the seven contacts that were calculated under 0.35 eV measure 0.49 to 0.60. The ordered alloys, InAs, GaSb, AlSb, AlP, BP, BAs, BeTe, CdSe, the polar faces of CdS, compound contacts on any of these but Si and Ge, hole barriers, interface energies and the effect of changing the face are unchecked.", "properties": {"electron barrier": {"bar": "missed, with an error in a change of 0.42 eV, against a bar of 0.40 and 1.50 for predicting no change, once two partly finished cases are counted", "least_change_taken_as_resolved": "0.45 eV"}}, "failed": {"a barrier's change between two contacts on one III–V crystal": "an error in a change of 0.22 eV, against a bar of 0.40 and 0.17 for predicting no change", "a barrier's change between two nitrides or other such compounds on Si or Ge": "an error in a change of 0.36 eV, against a bar of 0.40 and 0.26 for predicting no change"}}, "notes": ["the 4f electrons of Tm are held in the core, as for a trivalent atom", "every interface is clean and at 0 K; the search lets the outer 3 to 4 Å of each crystal mix, which for a reactive metal can take up most or all of the contact, as that may be only 11 Å thick", "the search is short and can miss the lowest arrangement, and the barriers have no image lowering or band bending", "the k-mesh is shifted to leave out the zone's centre, so states at a band's very edge aren't sampled; a negative barrier means that the Fermi level lies in the band, and its size is rough", "VASP supplied the band edges' small steps from the k-mesh to the true extrema, and the spin–orbit shift", "the learned potential was given Y in place of Tm"], "caution": "Some of these results are doubtful; see the notes after them.", "electron_barrier_eV": 1.01, "hole_barrier_eV": 1.22, "hse06_band_gap_eV": 2.23, "interface_energy_J_per_m2": -3.23, "interface_energy_with_no_reservoir_J_per_m2": -2.74, "values_are": "means over the cells", "cells_without_a_result": 0, "barrier_standard_error_eV": 0.16, "barrier_standard_error_is": "from these cells' scatter", "chemical_potentials_against_the_elements_eV": {"Ga": -0.53, "P": -0.53, "Tm": 0.0}, "cells": [{"contact_face": "(10-10)", "contact_strains_percent": [2.1, -1.0], "area_angstrom2": 59.4, "formula": "Ga32P40Tm29", "electron_barrier_eV": 0.85, "hole_barrier_eV": 1.38, "interface_energy_J_per_m2": -3.08, "rough_electron_barriers_at_the_semiconductors_upper_and_lower_faces_from_the_field_in_its_middle_eV": [0.73, 0.98], "k_mesh": [6, 4, 1], "largest_force_eV_per_angstrom": 0.08, "relaxation_settled": true, "thickest_mixed_layer_angstrom": 7.0, "contact_atoms": 29, "contact_atoms_over_3.6_angstrom_from_the_semiconductors": 4, "structure_from_the_learned_potential": {"lattice_angstrom": [[3.854, 3.854, 0.0], [-7.707, 7.707, 0.0], [2.888, 0.055, 38.755]], "species": ["Tm", "Tm", "P", "Tm", "Tm", "Tm", "P", "P", "Tm", "Tm", "P", "Tm", "Tm", "P", "P", "Ga", "Ga", "Ga", "Ga", "P", "P", "P", "P", "Ga", "Ga", "Ga", "Ga", "P", "P", "P", "P", "Ga", "Ga", "Ga", "Ga", "P", "P", "P", "P", "Ga", "Ga", "Ga", "Ga", "P", "P", "P", "P", "Ga", "Ga", "Ga", "Ga", "P", "P", "P", "P", "Ga", "Ga", "Ga", "Ga", "P", "P", "P", "P", "Ga", "Ga", "Ga", "Ga", "P", "P", "P", "P", "Tm", "Ga", "Ga", "Ga", "Ga", "P", "P", "Tm", "Tm", "Tm", "Tm", "P", "P", "P", "Tm", "Tm", "Tm", "Tm", "Tm", "Tm", "P", "Tm", "Tm", "Tm", "Tm", "Tm", "Tm", "Tm", "Tm", "Tm"], "cartesian_positions_angstrom": [[-3.722, 8.351, -15.278], [1.408, 3.213, -14.99], [-3.064, 3.816, -14.038], [-1.156, 5.762, -14.046], [-5.054, 5.834, -13.448], [-1.038, 1.793, -13.28], [-5.86, 8.612, -13.256], [-3.984, 10.491, -13.258], [-3.42, 8.109, -11.391], [-3.153, 3.9, -11.145], [-1.402, 5.982, -11.197], [0.643, 3.991, -10.805], [-6.948, 7.766, -10.716], [-1.192, 1.991, -10.604], [-4.983, 5.874, -10.687], [-5.164, 9.654, -9.154], [-1.14, 5.802, -8.805], [-2.456, 9.568, -8.655], [-2.381, 1.938, -8.512], [1.968, 3.739, -7.522], [-5.785, 7.775, -7.593], [-1.92, 3.943, -7.475], [-1.902, 7.642, -7.501], [3.894, 3.886, -6.134], [0.032, 3.815, -6.119], [-3.854, 3.894, -6.093], [-3.868, 7.673, -6.15], [0.0, 1.927, -4.769], [0.0, 5.781, -4.769], [-3.854, 5.781, -4.769], [-3.854, 9.634, -4.769], [-1.927, 9.634, -3.406], [1.927, 1.927, -3.406], [-1.927, 1.927, -3.406], [-1.927, 5.781, -3.406], [-5.781, 7.708, -2.044], [1.927, 3.854, -2.044], [-1.927, 3.854, -2.044], [-1.927, 7.708, -2.044], [-3.854, 3.854, -0.681], [-3.854, 7.708, -0.681], [3.854, 3.854, -0.681], [0.0, 3.854, -0.681], [-3.854, 5.781, 0.681], [-3.854, 9.634, 0.681], [0.0, 1.927, 0.681], [0.0, 5.781, 0.681], [-1.927, 1.927, 2.044], [-1.927, 5.781, 2.044], [-5.781, 5.781, 2.044], [-5.781, 9.634, 2.044], [-1.927, 3.854, 3.406], [-1.927, 7.708, 3.406], [-5.781, 7.708, 3.406], [1.927, 3.854, 3.406], [3.854, 3.854, 4.769], [0.0, 3.854, 4.769], [0.0, 7.708, 4.769], [-3.854, 7.708, 4.769], [-0.059, 1.924, 6.12], [-0.012, 5.777, 6.155], [-3.796, 5.779, 6.17], [-3.857, 9.638, 6.127], [-5.738, 5.821, 7.425], [1.851, 1.977, 7.408], [-1.875, 5.713, 7.589], [1.89, 5.804, 7.538], [-1.916, 7.736, 8.879], [-5.741, 7.804, 9.004], [2.045, 3.856, 8.814], [-1.933, 3.796, 9.054], [-3.828, 9.798, 9.851], [-3.748, 6.83, 10.161], [0.256, 3.316, 10.135], [-4.054, 4.252, 10.483], [0.79, 1.024, 11.159], [-3.484, 8.401, 12.346], [0.299, 4.523, 12.203], [-1.952, 2.916, 12.048], [-5.134, 6.234, 12.785], [2.909, 3.335, 12.97], [-1.376, 6.619, 13.1], [-3.16, 4.626, 14.049], [-1.621, 1.574, 14.631], [-6.686, 6.718, 15.095], [-4.744, 8.624, 15.466], [-0.059, 3.808, 14.945], [3.315, 4.36, 16.889], [0.628, 6.791, 16.455], [-1.839, 9.365, 17.441], [-2.477, 5.989, 16.358], [1.3, 2.525, 16.985], [2.324, 1.424, 19.25], [-0.372, 4.057, 18.678], [-2.993, 6.71, 19.57], [2.654, 4.92, 20.584], [0.192, 7.362, 19.943], [-2.374, 9.953, 20.729], [1.095, 2.618, 22.439], [-1.295, 5.001, 22.184], [-4.047, 7.769, 22.871]]}, "structure_relaxed_in_r2scan": {"lattice_angstrom": [[3.854, 3.854, 0.0], [-7.707, 7.707, 0.0], [2.939, 0.066, 38.227]], "species": ["Tm", "Tm", "P", "Tm", "Tm", "Tm", "P", "P", "Tm", "Tm", "P", "Tm", "Tm", "P", "P", "Ga", "Ga", "Ga", "Ga", "P", "P", "P", "P", "Ga", "Ga", "Ga", "Ga", "P", "P", "P", "P", "Ga", "Ga", "Ga", "Ga", "P", "P", "P", "P", "Ga", "Ga", "Ga", "Ga", "P", "P", "P", "P", "Ga", "Ga", "Ga", "Ga", "P", "P", "P", "P", "Ga", "Ga", "Ga", "Ga", "P", "P", "P", "P", "Ga", "Ga", "Ga", "Ga", "P", "P", "P", "P", "Tm", "Ga", "Ga", "Ga", "Ga", "P", "P", "Tm", "Tm", "Tm", "Tm", "P", "P", "P", "Tm", "Tm", "Tm", "Tm", "Tm", "Tm", "P", "Tm", "Tm", "Tm", "Tm", "Tm", "Tm", "Tm", "Tm", "Tm"], "cartesian_positions_angstrom": [[-3.748, 8.419, -15.117], [1.44, 3.204, -14.813], [-3.065, 3.838, -13.961], [-1.126, 5.751, -13.961], [-5.057, 5.864, -13.405], [-1.074, 1.832, -13.245], [-5.884, 8.602, -13.212], [-3.945, 10.536, -13.203], [-3.392, 8.103, -11.405], [-3.145, 3.948, -11.204], [-1.391, 6.035, -11.188], [0.609, 4.055, -10.941], [-6.941, 7.808, -10.757], [-1.195, 2.03, -10.597], [-4.99, 5.905, -10.696], [-5.199, 9.676, -9.127], [-1.133, 5.782, -8.824], [-2.479, 9.604, -8.674], [-2.41, 1.916, -8.536], [1.969, 3.741, -7.507], [-5.785, 7.788, -7.581], [-1.937, 3.924, -7.477], [-1.91, 7.653, -7.523], [3.887, 3.891, -6.143], [0.02, 3.808, -6.136], [-3.864, 3.898, -6.114], [-3.867, 7.665, -6.167], [0.0, 1.927, -4.769], [0.0, 5.781, -4.769], [-3.854, 5.781, -4.769], [-3.854, 9.634, -4.769], [-1.927, 9.634, -3.406], [1.927, 1.927, -3.406], [-1.927, 1.927, -3.406], [-1.927, 5.781, -3.406], [-5.781, 7.708, -2.044], [1.927, 3.854, -2.044], [-1.927, 3.854, -2.044], [-1.927, 7.708, -2.044], [-3.854, 3.854, -0.681], [-3.854, 7.708, -0.681], [3.854, 3.854, -0.681], [0.0, 3.854, -0.681], [-3.854, 5.781, 0.681], [-3.854, 9.634, 0.681], [0.0, 1.927, 0.681], [0.0, 5.781, 0.681], [-1.927, 1.927, 2.044], [-1.927, 5.781, 2.044], [-5.781, 5.781, 2.044], [-5.781, 9.634, 2.044], [-1.927, 3.854, 3.406], [-1.927, 7.708, 3.406], [-5.781, 7.708, 3.406], [1.927, 3.854, 3.406], [3.854, 3.854, 4.769], [0.0, 3.854, 4.769], [0.0, 7.708, 4.769], [-3.854, 7.708, 4.769], [-0.072, 1.917, 6.138], [-0.013, 5.774, 6.152], [-3.819, 5.777, 6.175], [-3.866, 9.64, 6.135], [-5.761, 5.818, 7.48], [1.855, 1.957, 7.441], [-1.887, 5.713, 7.594], [1.868, 5.783, 7.582], [-1.943, 7.715, 8.927], [-5.726, 7.795, 9.048], [1.992, 3.81, 8.863], [-1.989, 3.811, 9.048], [-3.82, 9.847, 9.914], [-3.754, 6.85, 10.252], [0.161, 3.28, 10.171], [-4.041, 4.203, 10.502], [0.999, 1.068, 11.258], [-3.466, 8.396, 12.356], [0.297, 4.512, 12.219], [-1.976, 2.909, 12.169], [-5.143, 6.219, 12.854], [2.905, 3.355, 12.881], [-1.384, 6.62, 13.06], [-3.155, 4.665, 14.008], [-1.496, 1.61, 14.556], [-6.682, 6.781, 14.996], [-4.729, 8.692, 15.326], [0.026, 3.872, 14.904], [3.338, 4.356, 16.763], [0.694, 6.816, 16.268], [-1.804, 9.398, 17.248], [-2.458, 6.037, 16.258], [1.328, 2.509, 16.888], [2.424, 1.43, 19.074], [-0.291, 4.121, 18.518], [-2.93, 6.747, 19.355], [2.714, 4.963, 20.352], [0.222, 7.448, 19.688], [-2.316, 9.984, 20.418], [1.153, 2.668, 22.034], [-1.242, 5.056, 21.8], [-4.021, 7.828, 22.453]]}}, {"contact_face": "(10-10)", "contact_strains_percent": [-3.2, -6.1], "area_angstrom2": 89.1, "formula": "Ga54P63Tm43", "electron_barrier_eV": 1.17, "hole_barrier_eV": 1.07, "interface_energy_J_per_m2": -3.39, "rough_electron_barriers_at_the_semiconductors_upper_and_lower_faces_from_the_field_in_its_middle_eV": [1.23, 1.11], "k_mesh": [4, 4, 1], "largest_force_eV_per_angstrom": 0.064, "relaxation_settled": true, "thickest_mixed_layer_angstrom": 5.8, "contact_atoms": 43, "contact_atoms_over_3.6_angstrom_from_the_semiconductors": 5, "structure_from_the_learned_potential": {"lattice_angstrom": [[3.854, 7.707, 0.0], [-7.707, 7.707, 0.0], [0.349, -6.051, 41.291]], "species": ["P", "P", "Tm", "Tm", "Tm", "P", "P", "P", "Ga", "Tm", "Tm", "Tm", "P", "P", "P", "Tm", "Tm", "Tm", "Ga", "Ga", "Tm", "Ga", "Ga", "Ga", "P", "P", "P", "P", "P", "Ga", "Ga", "Ga", "Ga", "Ga", "Ga", "P", "P", "P", "P", "P", "P", "Ga", "Ga", "Ga", "Ga", "Ga", "Ga", "P", "P", "P", "P", "P", "P", "Ga", "Ga", "Ga", "Ga", "Ga", "Ga", "P", "P", "P", "P", "P", "P", "Ga", "Ga", "Ga", "Ga", "Ga", "Ga", "P", "P", "P", "P", "P", "P", "Ga", "Ga", "Ga", "Ga", "Ga", "Ga", "P", "P", "P", "P", "P", "P", "Ga", "Ga", "Ga", "Ga", "Ga", "Ga", "P", "P", "P", "P", "P", "P", "Ga", "Ga", "Ga", "Ga", "Ga", "Ga", "P", "P", "P", "P", "P", "P", "Ga", "Ga", "Ga", "Ga", "Tm", "Tm", "Ga", "Tm", "P", "P", "Ga", "Tm", "Tm", "Tm", "Tm", "P", "P", "Tm", "P", "P", "P", "P", "Tm", "Tm", "Tm", "Tm", "Tm", "Tm", "Tm", "Tm", "Tm", "Tm", "Tm", "Tm", "Tm", "Tm", "Tm", "Tm", "Tm", "Tm", "Tm", "Tm", "Tm", "Tm", "Tm", "Tm", "Tm"], "cartesian_positions_angstrom": [[-5.763, 10.155, -17.441], [1.851, 8.024, -16.485], [-0.936, 7.854, -15.718], [-3.331, 11.594, -15.981], [-3.972, 5.635, -15.911], [-0.83, 10.662, -15.381], [-1.264, 4.984, -15.83], [-6.501, 6.482, -15.151], [0.668, 4.143, -14.364], [-5.635, 9.137, -14.628], [-2.121, 2.468, -14.144], [2.514, 6.516, -13.932], [-3.465, 7.5, -13.757], [0.262, 7.992, -13.249], [-4.125, 11.52, -13.367], [-2.017, 9.776, -12.812], [-1.385, 5.757, -12.836], [-1.84, 13.485, -12.563], [0.254, 0.838, -12.452], [-3.533, 3.738, -11.811], [-6.102, 11.195, -11.437], [-3.152, 7.64, -11.183], [-0.43, 7.772, -10.995], [-3.936, 14.398, -10.606], [-3.77, 5.615, -10.251], [-0.049, 5.592, -10.241], [-3.857, 9.676, -10.261], [-0.009, 9.801, -10.055], [0.006, 1.49, -10.122], [-2.051, 13.551, -9.08], [2.005, 5.892, -9.021], [-1.886, 5.684, -8.773], [-1.885, 1.896, -8.782], [-2.004, 9.755, -8.756], [-5.748, 9.498, -8.759], [1.952, 3.889, -7.606], [-1.928, 7.714, -7.517], [-1.972, 11.7, -7.519], [1.889, 7.667, -7.461], [-5.742, 7.609, -7.455], [-1.911, 3.807, -7.421], [-0.003, -0.012, -6.13], [0.054, 3.861, -6.134], [-0.023, 7.704, -6.113], [-3.889, 3.864, -6.132], [-3.821, 7.695, -6.11], [-3.873, 11.58, -6.144], [0.0, 1.927, -4.769], [0.0, 5.781, -4.769], [0.0, 9.634, -4.769], [-3.854, 5.781, -4.769], [-3.854, 9.634, -4.769], [-3.854, 13.488, -4.769], [-5.781, 5.781, -3.406], [-5.781, 9.634, -3.406], [1.927, 5.781, -3.406], [-1.927, 1.927, -3.406], [-1.927, 5.781, -3.406], [-1.927, 9.634, -3.406], [-5.781, 7.708, -2.044], [1.927, 3.854, -2.044], [1.927, 7.708, -2.044], [-1.927, 3.854, -2.044], [-1.927, 7.708, -2.044], [-1.927, 11.561, -2.044], [-3.854, 3.854, -0.681], [-3.854, 7.708, -0.681], [-3.854, 11.561, -0.681], [0.0, 0.0, -0.681], [0.0, 3.854, -0.681], [0.0, 7.708, -0.681], [-3.854, 5.781, 0.681], [-3.854, 9.634, 0.681], [-3.854, 13.488, 0.681], [0.0, 1.927, 0.681], [0.0, 5.781, 0.681], [0.0, 9.634, 0.681], [1.927, 9.634, 2.044], [-1.927, 5.781, 2.044], [-1.927, 9.634, 2.044], [-5.781, 5.781, 2.044], [-5.781, 9.634, 2.044], [1.927, 5.781, 2.044], [-1.927, 3.854, 3.406], [-1.927, 7.708, 3.406], [-1.927, 11.561, 3.406], [-5.781, 7.708, 3.406], [1.927, 3.854, 3.406], [1.927, 7.708, 3.406], [0.0, 0.0, 4.769], [0.0, 3.854, 4.769], [0.0, 7.708, 4.769], [-3.854, 3.854, 4.769], [-3.854, 7.708, 4.769], [-3.854, 11.561, 4.769], [-0.005, 1.93, 6.131], [-0.026, 5.786, 6.147], [-0.002, 9.618, 6.163], [-3.859, 5.778, 6.141], [-3.808, 9.638, 6.155], [-3.87, 13.486, 6.081], [1.929, 5.856, 7.447], [1.926, 9.539, 7.531], [-1.943, 5.744, 7.529], [-1.904, 9.598, 7.569], [-5.75, 9.596, 7.462], [-5.819, 5.81, 7.443], [-5.681, 11.636, 8.782], [-2.213, 3.797, 8.87], [2.136, 7.632, 8.962], [-5.886, 7.692, 8.787], [-1.847, 7.65, 9.016], [-2.042, 11.672, 8.991], [-0.066, 3.51, 9.474], [0.44, 7.901, 10.531], [-4.063, 7.387, 10.152], [-3.913, 11.903, 10.481], [-3.599, 14.965, 11.063], [-1.899, 9.653, 10.91], [-1.013, 12.594, 11.142], [-2.193, 3.358, 11.721], [-1.184, 5.77, 12.5], [0.363, 2.278, 11.396], [-4.867, 9.519, 11.887], [1.334, 4.894, 11.857], [-3.7, 6.896, 12.974], [0.348, 7.874, 13.557], [-3.585, 11.629, 13.558], [-2.145, 9.204, 13.64], [3.047, 6.607, 13.791], [0.726, 1.938, 14.101], [1.804, 10.148, 14.346], [-0.208, 7.4, 16.351], [-3.939, 5.856, 15.527], [-4.898, 10.486, 15.767], [-2.634, 14.464, 15.932], [-1.38, 4.971, 15.166], [-3.008, 8.358, 16.173], [1.856, 5.386, 16.055], [-0.642, 10.867, 15.3], [-4.146, 5.148, 18.282], [1.321, 2.266, 18.031], [-0.806, 5.838, 18.602], [-3.334, 11.471, 17.829], [2.147, 8.931, 16.796], [-7.138, 6.95, 19.499], [-1.491, 2.726, 20.176], [-3.688, 8.369, 19.837], [1.868, 4.76, 20.449], [-0.681, 9.375, 18.739], [-3.593, 5.604, 21.825], [-6.138, 9.476, 21.964], [-0.62, 7.374, 21.54], [-2.458, 11.403, 21.117], [-1.312, -0.146, 22.621], [-6.031, 6.904, 24.217], [-0.383, 4.372, 23.095], [-2.966, 8.876, 23.652], [-4.475, 12.085, 23.861], [-3.386, 2.451, 22.999]]}, "structure_relaxed_in_r2scan": {"lattice_angstrom": [[3.854, 7.707, 0.0], [-7.707, 7.707, 0.0], [0.306, -6.007, 40.519]], "species": ["P", "P", "Tm", "Tm", "Tm", "P", "P", "P", "Ga", "Tm", "Tm", "Tm", "P", "P", "P", "Tm", "Tm", "Tm", "Ga", "Ga", "Tm", "Ga", "Ga", "Ga", "P", "P", "P", "P", "P", "Ga", "Ga", "Ga", "Ga", "Ga", "Ga", "P", "P", "P", "P", "P", "P", "Ga", "Ga", "Ga", "Ga", "Ga", "Ga", "P", "P", "P", "P", "P", "P", "Ga", "Ga", "Ga", "Ga", "Ga", "Ga", "P", "P", "P", "P", "P", "P", "Ga", "Ga", "Ga", "Ga", "Ga", "Ga", "P", "P", "P", "P", "P", "P", "Ga", "Ga", "Ga", "Ga", "Ga", "Ga", "P", "P", "P", "P", "P", "P", "Ga", "Ga", "Ga", "Ga", "Ga", "Ga", "P", "P", "P", "P", "P", "P", "Ga", "Ga", "Ga", "Ga", "Ga", "Ga", "P", "P", "P", "P", "P", "P", "Ga", "Ga", "Ga", "Ga", "Tm", "Tm", "Ga", "Tm", "P", "P", "Ga", "Tm", "Tm", "Tm", "Tm", "P", "P", "Tm", "P", "P", "P", "P", "Tm", "Tm", "Tm", "Tm", "Tm", "Tm", "Tm", "Tm", "Tm", "Tm", "Tm", "Tm", "Tm", "Tm", "Tm", "Tm", "Tm", "Tm", "Tm", "Tm", "Tm", "Tm", "Tm", "Tm", "Tm"], "cartesian_positions_angstrom": [[-5.661, 10.188, -17.164], [1.824, 7.983, -16.278], [-0.918, 7.779, -15.617], [-3.345, 11.734, -15.796], [-3.944, 5.552, -15.732], [-0.933, 10.551, -15.309], [-1.248, 4.905, -15.633], [-6.396, 6.548, -14.976], [0.782, 4.143, -14.267], [-5.506, 9.13, -14.459], [-2.184, 2.394, -14.1], [2.578, 6.529, -13.904], [-3.35, 7.505, -13.733], [0.304, 7.939, -13.189], [-4.026, 11.555, -13.216], [-1.917, 9.822, -12.762], [-1.296, 5.717, -12.815], [-1.844, 13.54, -12.452], [0.184, 0.984, -12.5], [-3.486, 3.79, -11.836], [-6.066, 11.235, -11.397], [-3.135, 7.641, -11.231], [-0.434, 7.753, -10.985], [-3.958, 14.409, -10.638], [-3.775, 5.617, -10.284], [-0.054, 5.57, -10.234], [-3.846, 9.68, -10.285], [-0.03, 9.819, -10.091], [0.001, 1.511, -10.153], [-2.056, 13.569, -9.091], [2.007, 5.879, -9.013], [-1.896, 5.687, -8.783], [-1.903, 1.9, -8.806], [-2.005, 9.758, -8.777], [-5.732, 9.5, -8.792], [1.946, 3.876, -7.607], [-1.93, 7.717, -7.522], [-1.976, 11.702, -7.522], [1.889, 7.676, -7.469], [-5.75, 7.622, -7.467], [-1.93, 3.804, -7.428], [-0.008, -0.01, -6.138], [0.044, 3.857, -6.147], [-0.025, 7.705, -6.122], [-3.9, 3.862, -6.134], [-3.83, 7.696, -6.12], [-3.879, 11.577, -6.15], [0.0, 1.927, -4.769], [0.0, 5.781, -4.769], [0.0, 9.634, -4.769], [-3.854, 5.781, -4.769], [-3.854, 9.634, -4.769], [-3.854, 13.488, -4.769], [-5.781, 5.781, -3.406], [-5.781, 9.634, -3.406], [1.927, 5.781, -3.406], [-1.927, 1.927, -3.406], [-1.927, 5.781, -3.406], [-1.927, 9.634, -3.406], [-5.781, 7.708, -2.044], [1.927, 3.854, -2.044], [1.927, 7.708, -2.044], [-1.927, 3.854, -2.044], [-1.927, 7.708, -2.044], [-1.927, 11.561, -2.044], [-3.854, 3.854, -0.681], [-3.854, 7.708, -0.681], [-3.854, 11.561, -0.681], [0.0, 0.0, -0.681], [0.0, 3.854, -0.681], [0.0, 7.708, -0.681], [-3.854, 5.781, 0.681], [-3.854, 9.634, 0.681], [-3.854, 13.488, 0.681], [0.0, 1.927, 0.681], [0.0, 5.781, 0.681], [0.0, 9.634, 0.681], [1.927, 9.634, 2.044], [-1.927, 5.781, 2.044], [-1.927, 9.634, 2.044], [-5.781, 5.781, 2.044], [-5.781, 9.634, 2.044], [1.927, 5.781, 2.044], [-1.927, 3.854, 3.406], [-1.927, 7.708, 3.406], [-1.927, 11.561, 3.406], [-5.781, 7.708, 3.406], [1.927, 3.854, 3.406], [1.927, 7.708, 3.406], [0.0, 0.0, 4.769], [0.0, 3.854, 4.769], [0.0, 7.708, 4.769], [-3.854, 3.854, 4.769], [-3.854, 7.708, 4.769], [-3.854, 11.561, 4.769], [0.009, 1.936, 6.128], [-0.023, 5.784, 6.15], [-0.012, 9.631, 6.151], [-3.861, 5.78, 6.16], [-3.821, 9.64, 6.181], [-3.867, 13.482, 6.109], [1.922, 5.858, 7.48], [1.924, 9.575, 7.503], [-1.938, 5.761, 7.556], [-1.894, 9.619, 7.596], [-5.772, 9.585, 7.518], [-5.818, 5.8, 7.498], [-5.703, 11.644, 8.843], [-2.217, 3.802, 8.9], [2.125, 7.696, 8.906], [-5.9, 7.673, 8.869], [-1.79, 7.669, 9.032], [-2.027, 11.651, 9.058], [-0.086, 3.465, 9.526], [0.534, 7.812, 10.608], [-4.062, 7.426, 10.222], [-3.925, 11.847, 10.535], [-3.792, 14.927, 11.024], [-1.886, 9.587, 10.885], [-1.028, 12.603, 11.266], [-2.228, 3.322, 11.734], [-1.173, 5.674, 12.51], [0.271, 2.189, 11.437], [-4.971, 9.48, 11.942], [1.306, 4.81, 11.982], [-3.561, 6.877, 12.939], [0.309, 7.805, 13.523], [-3.622, 11.525, 13.532], [-2.073, 9.206, 13.556], [2.967, 6.489, 13.72], [0.69, 2.061, 14.144], [1.735, 10.074, 14.307], [-0.149, 7.179, 16.212], [-3.79, 5.951, 15.458], [-4.843, 10.341, 15.682], [-2.576, 14.399, 15.607], [-1.339, 4.856, 15.106], [-2.801, 8.389, 16.069], [1.89, 5.224, 15.907], [-0.664, 11.058, 15.046], [-4.224, 5.213, 18.105], [1.299, 2.228, 17.808], [-0.882, 5.812, 18.474], [-3.274, 11.456, 17.574], [2.097, 8.744, 16.664], [-7.106, 6.962, 19.193], [-1.473, 2.69, 19.812], [-3.731, 8.388, 19.596], [1.958, 4.823, 20.044], [-0.664, 9.488, 18.654], [-3.455, 5.561, 21.368], [-6.227, 9.586, 21.477], [-0.639, 7.434, 21.233], [-2.46, 11.441, 20.757], [-1.366, -0.121, 22.106], [-6.041, 6.933, 23.485], [-0.35, 4.417, 22.519], [-3.041, 8.842, 23.107], [-4.414, 12.049, 23.338], [-3.408, 2.482, 22.537]]}}], "notes_on_the_results": {"known_limit": "Where our DFT code holds a lanthanide's 4f shell in the core, it uses pslibrary's PAW files with an added f projector. That projector was set by agreement with VASP, so a repeat in VASP isn't wholly independent. ", "notes": ["in cells 1 and 2 the two interfaces together are rich in the semiconductor's anions, as the search could choose among a face's endings and add atoms; a real contact with fewer to draw on could have another barrier", "in all of its cells the two crystals have mixed, so the interface isn't abrupt: the barrier there is that of the mixed layer found, and not of the contact's own crystal and face, and the interface energy includes the heat of that reaction, as far as this thin cell and short search let it go", "the search could add or remove atoms at the chemical potentials given, as if from a reservoir, and the interface energy includes what that gained; had the two crystals been their only source, with pure elements left over, the same cells would give −2.74 J/m², or less if those elements reacted in turn", "in cell 2 the thin contact has sheared, changed its structure or lost its order, as most atoms in its middle have left its crystal's sites, and the interface energy includes what that gained", "the learned potential has this contact's own cell up to 4% from r²SCAN's, so its choice of cells, and the strain energy that the interface energy rests on, are less sure"]}, "run_times": ["structure search with the learned potential PET-MAD, 2 runs (101 to 160 atoms): 318 to 735 s each on 16 vCPUs (AMD EPYC).", "r²SCAN relaxation in our DFT code, 2 runs (101 to 160 atoms): 273 to 701 s each on 16 vCPUs (AMD EPYC).", "r²SCAN single point in our DFT code (101 atoms): 715 s on 16 vCPUs (AMD EPYC).", "r²SCAN single point in our DFT code (160 atoms): 404 s on 60 vCPUs (Intel Xeon)."]}